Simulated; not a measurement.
{"formula": "CaTa4O11", "space_group": "P6_322", "property": "relaxed structure and ground state", "method": {"name": "PBEsol", "program": "dft", "in_general": "The crystal is relaxed with density functional theory in a plane-wave PAW code, using PBEsol, a GGA functional, with spin. DFT starts from a learned potential's guess (PET-MAD or PET-OMat) where that lies near the starting structure, and from the starting structure too where the guess goes far. A few collinear magnetic orders are tried wherever a moment survives, and the relaxation keeps the starting symmetry unless such an order lowers it. All this is at 0 K, for perfectly ordered crystals, without zero-point energy, spin–orbit coupling, a Hubbard U or long-range dispersion forces."}, "structure": {"cell": {"a": 6.203, "c": 12.295}, "sites": [["Ca", "2c", "1/3", "2/3", 0.25], ["Ta", "2d", "1/3", "2/3", 0.75], ["Ta", "6g", 0.6393, 0, 0], ["O", "4f", "1/3", "2/3", 0.0349], ["O", "6g", 0.2471, 0, 0], ["O", "12i", 0.0539, 0.4346, 0.6558]], "relaxed_in": "PBEsol", "starting_structure": "a measured one from the Crystallography Open Database", "before_relaxation": {"space_group": "P6_322", "cell": {"a": 6.217, "c": 12.271}, "sites": [["Ca", "2c", "1/3", "2/3", 0.25], ["Ta", "2d", "1/3", "2/3", 0.75], ["Ta", "6g", 0.6411, 0, 0], ["O", "4f", "1/3", "2/3", 0.038], ["O", "6g", 0.25, 0, 0], ["O", "12i", 0.059, 0.43, 0.656]]}}, "values": {"volume_Å3_per_atom": 12.81, "density_g_per_cm3": 7.62, "formation_energy_eV_per_atom": -3.019, "band_gap_eV": 3.62, "least_direct_gap_eV": 3.68, "magnetic_order": "none"}, "measured": ["Measured at an unlisted temperature: a = 6.217 Å and c = 12.271 Å (Isobe et al., Acta Crystallographica B 31, 908, 1975; COD 2106525). The relaxed volume is 0.3% smaller. In the measured cell, the relaxed fractional coordinates put every atom within 0.06 Å of its measured place."], "notes_on_the_results": {"notes": ["Relaxed CaTa₄O₁₁: space group P6_322, 32 atoms in the primitive cell, 12.81 Å³ per atom, 7.62 g/cm³", "Neighbours: Ca has 8 O (6 at 2.45 and 2 at 2.64 Å). Ta1 has 6 O at 1.98 Å [TaO₆ octahedron, angles 81 to 102°]. Ta2 has 7 O (6 at 1.96 to 2.03 and 1 at 2.43 Å) [TaO₇ pentagonal bipyramid]. O1 has 3 Ta at 2.03 Å and 1 Ca at 2.64 Å. O2 has 3 Ta (2 at 1.98 and 1 at 2.43 Å, the nearest two 156° apart). O3 has 2 Ta at 1.96 and 1.98 Å (137° apart) and 1 Ca at 2.45 Å. The shortest Ta–Ta distance is 3.44 Å and Ca–Ta 3.58 Å.", "Formation energy: −3.019 eV per atom, from fcc Ca (space group Fm-3m), bcc Ta (space group Im-3m) and O₂ molecules.", "Magnetism: no moments survive from a start with parallel spins.", "Band gap (PBEsol): 3.62 eV, indirect, from A to a point near k = (0.32, 0.32, 0.2). The least direct gap is 3.68 eV, at a point near k = (0, 0, 0.25). Here k is in the reciprocal axes of the conventional cell."]}, "run_times": {"this_calculation": ["The learned potential PET-MAD, first guess at the structure, which DFT may not use (32 atoms): 18 s on 4 vCPUs (AMD EPYC).", "PBEsol single point, 2 runs (32 atoms): 31 s (108 k-points) and 32 s (32 k-points, spin-polarised) on 4 vCPUs (AMD EPYC).", "PBEsol relaxation (32 atoms, 32 k-points, 6 steps): 31 s on 4 vCPUs (AMD EPYC).", "PBEsol single point with band energies, 2 runs (32 atoms, 32 k-points): 12 s (bands at 41 k-points) and 12 s (bands at 33 k-points) on 16 vCPUs (AMD EPYC).", "PBEsol single point with band energies (32 atoms, 32 k-points, bands at 24 k-points): 29 s on 4 vCPUs (AMD EPYC).", "Together these used 16 vCPU-minutes."]}}